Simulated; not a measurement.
{"material": "GaN/In₀.₁₂₅Al₀.₂₅Ga₀.₆₂₅N on GaN(0001)", "family": "junctions of wurtzite nitrides and oxides", "design": {"substrate": "GaN", "face": "0001", "first": "GaN", "second": "In0.125Al0.25Ga0.625N"}, "junction": "GaN/In₀.₁₂₅Al₀.₂₅Ga₀.₆₂₅N on GaN(0001)", "substrate": "GaN", "face": "0001", "method": "VASP. Each layer is strained to the substrate's lattice and relaxed in r²SCAN+rVV10. Its band edges are HSE06's, plus the shift that spin–orbit coupling gives the valence edge in r²SCAN. A superlattice of the two, relaxed in r²SCAN, lines them up. An alloy's conduction edge is the centre of its lowest unfolded valley.", "check_against_measurements": {"summary": "Against ten measured wurtzite junctions, all with GaN or ZnO as one side, changes in the barrier for holes were worse than predicting none. That comes from ScAlN on GaN, which missed a second-hand value (Jin et al., 2020, as quoted by Lonergan et al., 2026) by 0.79 eV. Our DFT code gives the same barrier within 0.01, and the cause is unchecked. Scandium was left out of these rules after that was seen. The other nine missed by 0.07 on average, where their measured barriers average only 0.11 and none is over 0.25, so they miss the bar too. Of four barriers for electrons, two came out at about half the measured value, and one at over twice it. Larger barriers are unchecked, and the gaps weren't scored.", "properties": {"barrier for electrons": {"bar": "missed, with only four measured junctions against the six needed, which were 0.18 eV off on barriers that average 0.33", "least_change_taken_as_resolved": "0.35 eV"}, "barrier for holes": {"bar": "missed, with an error in a change of 0.25 eV, or 0.09 without one junction with scandium, where predicting no change has 0.17 and the bar is half of that", "least_change_taken_as_resolved": "0.35 eV"}}, "failed": {"barrier for holes, counting one junction with scandium, which was then left out of the family": "an error in a change of 0.25 eV, against a bar of 0.09 and 0.17 for predicting no change"}}, "limits": "The atoms are at rest and the interfaces abrupt. Each layer is taken as coherent and uniform, whether or not it could be grown so. This method's gaps are mostly too small, by up to about 0.3 eV in cubic III–V compounds, 0.5 in cubic II–VI ones and 0.9 in ZnO, so it can close a narrow gap that is really open. On this polar face the layers' polarisation gives them fields. The barriers are the steps at the interfaces, without those. An alloy's small cell can split its top valence bands without any strain, which lifts its valence edge. The small cell also mixes the valleys, so the conduction edge can lie 0.3 eV above the cell's lowest level, and is then uncertain by about 0.1. The line-up is the mean over two cuts of the alloy's cell, of which the first is shown.", "definition": "A barrier is the step in energy that a carrier meets in passing from the first layer into the second, as the mean of the superlattice's two interfaces. For electrons it is the second layer's conduction edge less the first's, and for holes the first layer's valence edge less the second's.", "barriers_eV": {"HSE06": {"electrons": -0.082, "holes": 0.06}, "HSE06 with spin–orbit coupling": {"electrons": -0.082, "holes": 0.062}}, "alignment_as_calculated": "of type II, with electrons in the second layer and holes in the first, whose edges lie 3.14 eV apart, though its smaller barrier is near enough to zero for the method's error to change the type", "fields_along_0001_in_the_superlattices_layers_MV_per_cm": [0.4, 0.1], "first_layer": {"material": "GaN", "cell": "four atoms", "unstrained_a_by_Vegards_law_A": 3.182, "mean_strain_in_plane_percent": 0.0, "strain_along_growth_axis_percent": -0.0, "mean_tensile_stress_in_plane_GPa": 0.0, "mean_bond_lengths_A": {"Ga–N": 1.947}, "band_gap_eV": {"HSE06": 3.224, "HSE06 with spin–orbit coupling": 3.223}, "HSE06_valleys_above_conduction_edge_eV": {"Γ": [-0.0], "U": [2.18, 2.18, 2.18], "K": [3.11], "M": [3.15, 3.15, 3.15]}, "r2SCAN_splitting_of_top_two_valence_bands_eV": 0.004, "structure_before_relaxing": {"cell_A": [[3.182, 0.0, 0.0], [-1.591, 2.756, 0.0], [0.0, 0.0, 5.181]], "symbols": ["Ga", "N", "Ga", "N"], "positions_A": [[0.0, 1.837, 1.295], [0.0, 1.837, 3.238], [1.591, 0.919, 3.886], [1.591, 0.919, 0.648]]}, "structure_after_relaxing": {"cell_A": [[3.182, 0.0, 0.0], [-1.591, 2.756, 0.0], [0.0, 0.0, 5.181]], "symbols": ["Ga", "N", "Ga", "N"], "positions_A": [[0.0, 1.837, 1.291], [0.0, 1.837, 3.243], [1.591, 0.919, 3.881], [1.591, 0.919, 0.652]]}}, "second_layer": {"material": "In0.125Al0.25Ga0.625N", "cell": "one special quasirandom structure of 32 atoms", "unstrained_a_by_Vegards_law_A": 3.207, "mean_strain_in_plane_percent": -0.78, "strain_along_growth_axis_percent": 0.59, "mean_tensile_stress_in_plane_GPa": -3.2, "mean_bond_lengths_A": {"Al–N": 1.894, "Ga–N": 1.951, "In–N": 2.094}, "band_gap_eV": {"HSE06": 3.202, "HSE06 with spin–orbit coupling": 3.202}, "HSE06_valleys_above_conduction_edge_eV": {"Γ": [0.0], "U": [2.08, 2.09, 2.11], "K": [2.83], "M": [3.12, 3.05, 3.11]}, "r2SCAN_splitting_of_top_two_valence_bands_by_strain_and_the_cells_low_symmetry_eV": 0.079, "structure_before_relaxing": {"cell_A": [[6.364, 0.0, 0.0], [-3.182, 5.511, 0.0], [0.0, 0.0, 10.439]], "symbols": ["In", "N", "Al", "N", "Ga", "N", "Ga", "N", "Al", "N", "In", "N", "Ga", "N", "Ga", "N", "Ga", "N", "Ga", "N", "Ga", "N", "Al", "N", "Ga", "N", "Ga", "N", "Ga", "N", "Al", "N"], "positions_A": [[0.0, 1.837, 1.305], [0.0, 1.837, 3.262], [1.591, 0.919, 3.915], [1.591, 0.919, 0.652], [0.0, 1.837, 6.524], [0.0, 1.837, 8.482], [1.591, 0.919, 9.134], [1.591, 0.919, 5.872], [-1.591, 4.593, 1.305], [-1.591, 4.593, 3.262], [0.0, 3.674, 3.915], [0.0, 3.674, 0.652], [-1.591, 4.593, 6.524], [-1.591, 4.593, 8.482], [0.0, 3.674, 9.134], [0.0, 3.674, 5.872], [3.182, 1.837, 1.305], [3.182, 1.837, 3.262], [4.773, 0.919, 3.915], [4.773, 0.919, 0.652], [3.182, 1.837, 6.524], [3.182, 1.837, 8.482], [4.773, 0.919, 9.134], [4.773, 0.919, 5.872], [1.591, 4.593, 1.305], [1.591, 4.593, 3.262], [3.182, 3.674, 3.915], [3.182, 3.674, 0.652], [1.591, 4.593, 6.524], [1.591, 4.593, 8.482], [3.182, 3.674, 9.134], [3.182, 3.674, 5.872]]}, "structure_after_relaxing": {"cell_A": [[6.364, 0.0, 0.0], [-3.182, 5.511, 0.0], [0.0, 0.0, 10.451]], "symbols": ["In", "N", "Al", "N", "Ga", "N", "Ga", "N", "Al", "N", "In", "N", "Ga", "N", "Ga", "N", "Ga", "N", "Ga", "N", "Ga", "N", "Al", "N", "Ga", "N", "Ga", "N", "Ga", "N", "Al", "N"], "positions_A": [[-0.01, 1.82, 1.301], [0.032, 1.721, 3.407], [1.595, 0.9, 3.931], [1.687, 0.834, 0.6], [0.012, 1.804, 6.57], [-0.03, 1.805, 8.537], [1.612, 0.913, 9.127], [1.606, 0.9, 5.849], [-1.603, 4.608, 1.256], [-1.681, 4.697, 3.156], [-0.005, 3.718, 3.97], [-0.042, 3.799, 0.622], [-1.612, 4.595, 6.577], [-1.645, 4.574, 8.515], [-0.007, 3.689, 9.12], [0.007, 3.673, 6.083], [3.18, 1.83, 1.286], [3.147, 1.816, 3.279], [4.764, 0.908, 3.952], [4.664, 0.878, 0.522], [3.18, 1.839, 6.534], [3.213, 1.868, 8.498], [4.752, 0.914, 9.107], [4.769, 0.902, 5.913], [1.599, 4.61, 1.233], [1.686, 4.658, 3.178], [3.19, 3.691, 3.88], [3.22, 3.683, 0.608], [1.621, 4.589, 6.599], [1.642, 4.607, 8.551], [3.185, 3.666, 9.151], [3.185, 3.674, 5.857]]}}, "superlattice_before_relaxing": {"cell_A": [[6.364, 0.0, 0.0], [-3.182, 5.511, 0.0], [0.0, 0.0, 31.219]], "symbols": ["Ga", "N", "Ga", "N", "Ga", "N", "Ga", "N", "Ga", "N", "Ga", "N", "Ga", "N", "Ga", "N", "Ga", "N", "Ga", "N", "Ga", "N", "Ga", "N", "Ga", "N", "Ga", "N", "Ga", "N", "Ga", "N", "Ga", "N", "Ga", "N", "Ga", "N", "Ga", "N", "Ga", "N", "Ga", "N", "Ga", "N", "Ga", "N", "In", "N", "Al", "N", "Ga", "N", "Ga", "N", "Al", "N", "In", "N", "Ga", "N", "Ga", "N", "Ga", "N", "Ga", "N", "Ga", "N", "Al", "N", "Ga", "N", "Ga", "N", "Ga", "N", "Al", "N", "In", "N", "Al", "N", "Al", "N", "In", "N", "Ga", "N", "Ga", "N", "Ga", "N", "Ga", "N"], "positions_A": [[0.0, 1.837, 1.291], [-0.0, 1.837, 3.243], [1.591, 0.919, 3.881], [1.591, 0.919, 0.652], [0.0, 1.837, 6.471], [-0.0, 1.837, 8.423], [1.591, 0.919, 9.062], [1.591, 0.919, 5.833], [0.0, 1.837, 11.652], [-0.0, 1.837, 13.604], [1.591, 0.919, 14.243], [1.591, 0.919, 11.014], [-1.591, 4.593, 1.291], [-1.591, 4.593, 3.243], [-0.0, 3.674, 3.881], [0.0, 3.674, 0.652], [-1.591, 4.593, 6.471], [-1.591, 4.593, 8.423], [-0.0, 3.674, 9.062], [0.0, 3.674, 5.833], [-1.591, 4.593, 11.652], [-1.591, 4.593, 13.604], [-0.0, 3.674, 14.243], [0.0, 3.674, 11.014], [3.182, 1.837, 1.291], [3.182, 1.837, 3.243], [4.773, 0.919, 3.881], [4.773, 0.919, 0.652], [3.182, 1.837, 6.471], [3.182, 1.837, 8.423], [4.773, 0.919, 9.062], [4.773, 0.919, 5.833], [3.182, 1.837, 11.652], [3.182, 1.837, 13.604], [4.773, 0.919, 14.243], [4.773, 0.919, 11.014], [1.591, 4.593, 1.291], [1.591, 4.593, 3.243], [3.182, 3.674, 3.881], [3.182, 3.674, 0.652], [1.591, 4.593, 6.471], [1.591, 4.593, 8.423], [3.182, 3.674, 9.062], [3.182, 3.674, 5.833], [1.591, 4.593, 11.652], [1.591, 4.593, 13.604], [3.182, 3.674, 14.243], [3.182, 3.674, 11.014], [-0.01, 1.82, 16.843], [0.032, 1.721, 18.949], [1.595, 0.9, 19.474], [1.687, 0.834, 16.143], [0.012, 1.804, 22.113], [-0.03, 1.805, 24.08], [1.612, 0.913, 24.669], [1.606, 0.9, 21.392], [-1.603, 4.608, 16.798], [-1.681, 4.697, 18.699], [-0.005, 3.718, 19.512], [-0.042, 3.799, 16.165], [-1.612, 4.595, 22.12], [-1.645, 4.574, 24.058], [-0.007, 3.689, 24.663], [0.007, 3.673, 21.625], [3.18, 1.83, 16.829], [3.147, 1.816, 18.821], [4.764, 0.908, 19.495], [4.664, 0.878, 16.064], [3.18, 1.839, 22.077], [3.213, 1.868, 24.041], [4.752, 0.914, 24.649], [4.769, 0.902, 21.456], [1.599, 4.61, 16.776], [1.686, 4.658, 18.721], [3.19, 3.691, 19.423], [3.22, 3.683, 16.151], [1.621, 4.589, 22.142], [1.642, 4.607, 24.093], [3.185, 3.666, 24.693], [3.185, 3.674, 21.399], [-0.01, 1.82, 27.295], [0.032, 1.721, 29.4], [1.595, 0.9, 29.925], [1.687, 0.834, 26.594], [-1.603, 4.608, 27.25], [-1.681, 4.697, 29.15], [-0.005, 3.718, 29.963], [-0.042, 3.799, 26.616], [3.18, 1.83, 27.28], [3.147, 1.816, 29.273], [4.764, 0.908, 29.946], [4.664, 0.878, 26.515], [1.599, 4.61, 27.227], [1.686, 4.658, 29.172], [3.19, 3.691, 29.874], [3.22, 3.683, 26.602]]}, "superlattice_after_relaxing": {"cell_A": [[6.364, 0.0, 0.0], [-3.182, 5.511, 0.0], [0.0, 0.0, 31.219]], "symbols": ["Ga", "N", "Ga", "N", "Ga", "N", "Ga", "N", "Ga", "N", "Ga", "N", "Ga", "N", "Ga", "N", "Ga", "N", "Ga", "N", "Ga", "N", "Ga", "N", "Ga", "N", "Ga", "N", "Ga", "N", "Ga", "N", "Ga", "N", "Ga", "N", "Ga", "N", "Ga", "N", "Ga", "N", "Ga", "N", "Ga", "N", "Ga", "N", "In", "N", "Al", "N", "Ga", "N", "Ga", "N", "Al", "N", "In", "N", "Ga", "N", "Ga", "N", "Ga", "N", "Ga", "N", "Ga", "N", "Al", "N", "Ga", "N", "Ga", "N", "Ga", "N", "Al", "N", "In", "N", "Al", "N", "Al", "N", "In", "N", "Ga", "N", "Ga", "N", "Ga", "N", "Ga", "N"], "positions_A": [[0.013, 1.8, 1.295], [0.005, 1.815, 3.247], [1.595, 0.914, 3.896], [1.605, 0.893, 0.585], [-0.0, 1.835, 6.47], [-0.001, 1.838, 8.418], [1.588, 0.919, 9.058], [1.594, 0.917, 5.841], [-0.001, 1.844, 11.656], [-0.001, 1.849, 13.617], [1.607, 0.917, 14.214], [1.586, 0.924, 11.007], [-1.606, 4.595, 1.321], [-1.601, 4.591, 3.264], [0.001, 3.662, 3.868], [0.003, 3.668, 0.815], [-1.587, 4.588, 6.47], [-1.589, 4.594, 8.419], [0.0, 3.674, 9.058], [0.0, 3.669, 5.823], [-1.595, 4.594, 11.635], [-1.599, 4.595, 13.577], [-0.008, 3.701, 14.236], [-0.001, 3.677, 11.007], [3.177, 1.828, 1.272], [3.18, 1.831, 3.232], [4.773, 0.915, 3.888], [4.768, 0.899, 0.652], [3.183, 1.832, 6.482], [3.182, 1.836, 8.427], [4.775, 0.918, 9.061], [4.771, 0.917, 5.836], [3.179, 1.847, 11.631], [3.177, 1.856, 13.572], [4.751, 0.922, 14.207], [4.775, 0.922, 11.011], [1.614, 4.586, 1.328], [1.605, 4.588, 3.268], [3.184, 3.662, 3.901], [3.188, 3.669, 0.613], [1.588, 4.589, 6.467], [1.588, 4.594, 8.416], [3.181, 3.677, 9.05], [3.183, 3.667, 5.845], [1.592, 4.593, 11.643], [1.594, 4.592, 13.591], [3.185, 3.678, 14.244], [3.179, 3.681, 10.994], [0.0, 1.83, 16.862], [0.032, 1.727, 18.966], [1.593, 0.907, 19.491], [1.685, 0.837, 16.143], [0.011, 1.806, 22.117], [-0.03, 1.806, 24.08], [1.614, 0.913, 24.662], [1.606, 0.902, 21.402], [-1.6, 4.62, 16.82], [-1.681, 4.706, 18.716], [-0.01, 3.723, 19.527], [-0.043, 3.808, 16.185], [-1.612, 4.597, 22.124], [-1.644, 4.574, 24.057], [-0.005, 3.69, 24.656], [0.007, 3.674, 21.635], [3.171, 1.833, 16.851], [3.143, 1.82, 18.84], [4.763, 0.914, 19.507], [4.667, 0.882, 16.129], [3.18, 1.842, 22.079], [3.214, 1.869, 24.038], [4.752, 0.914, 24.642], [4.769, 0.905, 21.463], [1.594, 4.612, 16.811], [1.683, 4.661, 18.748], [3.19, 3.695, 19.435], [3.218, 3.693, 16.211], [1.622, 4.591, 22.141], [1.644, 4.608, 24.089], [3.185, 3.666, 24.685], [3.187, 3.676, 21.406], [-0.01, 1.819, 27.272], [0.031, 1.719, 29.375], [1.594, 0.899, 29.894], [1.688, 0.833, 26.582], [-1.604, 4.607, 27.231], [-1.685, 4.696, 29.126], [-0.008, 3.718, 29.926], [-0.042, 3.799, 26.605], [3.181, 1.83, 27.262], [3.146, 1.816, 29.251], [4.764, 0.907, 29.918], [4.663, 0.876, 26.503], [1.6, 4.609, 27.21], [1.688, 4.656, 29.152], [3.19, 3.689, 29.853], [3.22, 3.682, 26.587]]}, "run_times": ["r²SCAN+rVV10 relaxation of a strained layer in VASP, 2 runs (4 to 32 atoms): 84 to 2,379 s each on 16 vCPUs (AMD EPYC, Intel Xeon).", "r²SCAN and HSE06 levels of a strained layer in VASP, 2 runs (4 to 32 atoms): 319 to 2,632 s each on 16 vCPUs (AMD EPYC).", "r²SCAN levels of a strained layer, without and with spin–orbit coupling, in VASP, 2 runs (4 to 32 atoms): 88 to 1,219 s each on 16 vCPUs (AMD EPYC).", "r²SCAN relaxation of the superlattice in VASP, 2 runs (96 atoms): 1,089 to 1,843 s each on 60 vCPUs (AMD EPYC, Intel Xeon)."]}